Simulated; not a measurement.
{"formula": "MgBe2Te3", "space_group": "Cc", "property": "point defect", "of": {"defect": "Li on Be's site", "site": ["Be", "4a", 0.497, 0.2427, 0.9929]}, "method": {"name": "HSE06 supercell at one k-point, with the atoms held where r²SCAN+rVV10 left them after a search in PBEsol, and corrected for its size", "program": "VASP 6.6.1, with our DFT code for the band gap and the permittivities, and pydefect 0.10.1 for the correction"}, "notes": ["Only the nearest neighbours are listed, so longer bonds may be left out.", "The remaining notes are on the crystal's structure and ground state.", "The gap in r²SCAN+rVV10 is typically 20 to 30% too narrow, by our tests.", "With spin–orbit coupling a gap in r²SCAN+rVV10 is usually too narrow, so it needn't be nearer the real one than the gap without."], "caution": "Some of these results are doubtful; see the notes after them.", "values": {"host_band_gap_eV": 2.76, "stable_charges": [0, -1], "transition_levels": [{"charges": "0/-1", "above_valence_band_eV": 0.09, "below_conduction_band_eV": 2.67, "kind": "shallow acceptor"}]}, "structure": {"cell": {"a": 7.219, "b": 12.614, "c": 7.152, "beta": 108.58}, "sites": [["Mg", "4a", 0, 0.0862, 0], ["Be", "4a", 0.0011, 0.4165, 0.9937], ["Be", "4a", 0.497, 0.2427, 0.9929], ["Te", "4a", 0.3554, 0.3986, 0.0976], ["Te", "4a", 0.3602, 0.233, 0.6262], ["Te", "4a", 0.4034, 0.08, 0.1295]], "relaxed_in": "r²SCAN+rVV10", "starting_structure": "a calculated one from the Alexandria database"}, "ground_state": {"method": "r²SCAN+rVV10", "program": "our DFT code", "energy_above_hull_meV_per_atom": 45, "magnetic_order": "none"}, "notes_on_the_results": {"notes": ["Charges from +1 to −1 were calculated, in a supercell of 48 atoms whose images lie 11.0 Å apart. There, at one mean-value k-point, away from Γ, VASP relaxed nine defect structures with PBEsol, and then, with r²SCAN+rVV10, the best at each charge that the defect held. A relaxation stops, often at its first step in the second functional, once it is predicted to gain under 4 meV more in the first or 8 meV in the second, and that gain is counted. One that runs out of steps may have up to 50 meV left. The size correction (after Kumagai and Oba) uses a static permittivity of 8.2 to 8.3 by axis. Of two sites it is on the one that is lowest at a charge of −1, by 0.15 eV in PBEsol. Its other charges were started only there, and on another site its levels may differ.", "VASP then ran HSE06 on two of the defect's structures and on the perfect cell, with the atoms held. Those are the states that were stable in r²SCAN or might become so, and the hybrid hasn't tested any other charge. The valence-band top is the perfect cell's highest level, moved by r²SCAN's step from its k-point to the true top, and the gap of 2.8 eV is HSE06's by our DFT code. These values leave out spin–orbit coupling, which narrows the ground state's gap by 0.26 eV.", "As the Fermi level rises through the gap, the defect's charge goes from 0 to −1. (0/−1) is shallow: no deeper state of its hole was found, and a hydrogen-like model with a calculated band mass of 0.44 free-electron masses binds it by roughly 0.088 eV. No positive state was found to be stable in the gap.", "Counting from the valence-band top, the study from r²SCAN+rVV10's energies, in the same gap, has (0/−1) shallow, about 0.088 eV from the valence-band top by a hydrogen-like model.", "At a charge of −1, it has 4 Te at 2.62 to 2.67 Å, where Be had 4 Te at 2.44 to 2.51 Å.", "In HSE06 some of the charge is in a band at a charge of 0, so that state is left out.", "These further numbers aren't settled. A state at a charge of 0 isn't counted, since some of the charge is in a band. If it is counted, then by HSE06's own states, at 0 and −1, (0/−1) lies 0.27 eV above the valence-band top. The energy of so spread a hole depends on the cell. At its one k-point, the perfect crystal's highest filled level lies 0.10 eV below the valence-band top, and the hole gains up to 0.11 eV by exchange with itself.", "A shallow level's depth isn't the hybrid's own, since the model takes its mass and permittivity from the study in r²SCAN. HSE06 often makes so wide a gap too narrow, by a few tenths of an eV or, in the widest, by over 2 eV, so levels may lie further from one edge or both than is given, and one just inside the true gap may be missed."], "on_the_method": {"known_error": "Only two deep acceptors' levels were checked, which were 0.06 and 0.13 eV deeper than measured."}}, "run_times": {"this_property": ["Our DFT code, r²SCAN single point, 2 runs (12 atoms): 15 s (36 k-points) and 30 s (135 k-points) on 4 vCPUs (AMD EPYC).", "Our DFT code, r²SCAN single point with band energies (12 atoms, 36 k-points, bands at 79 k-points): 15 s on 16 vCPUs (AMD EPYC).", "Our DFT code, r²SCAN single point with band energies, 2 runs (12 atoms, 36 k-points): 17 s (bands at 8 k-points) and 21 s (bands at 20 k-points) on 4 vCPUs (AMD EPYC).", "Our DFT code, HSE06 single point with band energies (12 atoms, 36 k-points, bands at 1 k-point): 4.2 min on 16 vCPUs (Intel Xeon).", "Our DFT code, r²SCAN single point with band energies (12 atoms, 4×4×4 k-mesh, bands at 4 k-points): 16 s on 4 vCPUs (Intel Xeon 6975P-C).", "Our DFT code, r²SCAN DFPT Γ-point phonons, permittivity and Born charges with their ground state (12 atoms, 60 k-points, further k-points of its own for the field's response): 6.7 min on 4 vCPUs (Intel Xeon Platinum 8488C).", "pydefect, finite-size charge corrections, 9 runs: 2 to 3 s each on 4 vCPUs (AMD EPYC), summing to 19 s.", "Its runs, timed or not, include those on the perfect crystal, and the semilocal search for the defect's structures."]}}